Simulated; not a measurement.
{"formula": "Ba6BiI5", "space_group": "C2/m", "property": "Bader charges", "method": {"name": "r²SCAN+rVV10, with Bader's analysis of the density", "program": "our DFT code", "known_error": "In our tests on over 100 crystals, our DFT code's and VASP's mean charges of an element differed by 0.01 e in the median, and by about 0.3 e at most, in perchlorates, where our DFT code's match a calculation with all the electrons."}, "notes": ["A Bader charge is not an oxidation state: in a salt it's usually smaller, and in an alloy it also counts how the atoms share the space.", "Our own script averages the atoms' charges, and gives any maximum of the density on a bond between two like atoms of a non-metal or metalloid to those atoms.", "Electrons between the atoms, as in an electride, count as an atom's unless the density has a maximum there.", "The values leave out spin–orbit coupling."], "values": {"mean_charges_e": {"Ba": 1.2, "Bi": -1.94, "I": -1.05}, "mean_basin_volumes_Å3": {"Ba": 31.7, "Bi": 60.6, "I": 51.7}}, "structure": {"cell": {"a": 8.55, "b": 14.795, "c": 8.543, "beta": 109.43}, "sites": [["Ba", "4i", 0.2441, 0, 0.7529], ["Ba", "8j", 0.2446, 0.1632, 0.2442], ["Bi", "2a", 0, 0, 0], ["I", "2d", 0, 0.5, 0.5], ["I", "4g", 0, 0.3336, 0], ["I", "4h", 0, 0.1688, 0.5]], "relaxed_in": "r²SCAN+rVV10", "starting_structure": "a calculated one from the Alexandria database"}, "ground_state": {"method": "r²SCAN+rVV10", "program": "our DFT code", "energy_above_hull_meV_per_atom": 1, "magnetic_order": "none"}, "run_times": {"this_property": ["Our DFT code, r²SCAN+rVV10 single point with Bader charges (12 atoms, 192 k-points): 46 s on 16 vCPUs (Intel Xeon)."]}}